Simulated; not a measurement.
{"formula": "LuC2", "space_group": "I4/mmm", "property": "cell", "units": {"volume": "Å³ per atom", "a": "Å", "c": "Å"}, "notes": ["A calculated cell leaves out zero-point and thermal expansion, unless its method names them.", "The starting structure is a calculated one from the Materials Project, with 3 atoms in the primitive cell.", "A method without structure_from relaxed the crystal itself. Its time sums all of its runs on this crystal, with any search of magnetic orders. A method with structure_from starts from that ground state, whose runs its time leaves out, and so does one with relaxed_again_from, which then relaxes the crystal by its own method. Runs on elements and free atoms, which many crystals share, are mostly left out too. Machines differ, so like runs' times can differ severalfold. K-points are counted before symmetry."], "calculated": {"learned potentials": [{"method": "MACE-MPA-0 (a learned potential that was trained on PBE), at its own relaxed structure and not DFT's", "program": "UPET 0.3.1; MACE 0.3.16; ASE 3.30", "calculation": "a look by learned potentials", "values": {"volume": 12.66}, "vCPU_hours": 0.54, "longest_run": "The learned potentials MACE-MPA-0, PET-MAD, PET-OMat and PET-OMATPES, relaxation in each (70 atoms): 85 s on 4 vCPUs (AMD EPYC)", "time_is_shared_with": ["PET-MAD", "PET-OMATPES", "PET-OMat"]}, {"method": "PET-MAD (a learned potential that was trained on r²SCAN), at its own relaxed structure and not DFT's", "program": "UPET 0.3.1; MACE 0.3.16; ASE 3.30", "calculation": "a look by learned potentials", "values": {"volume": 12.77}, "vCPU_hours": 0.54, "longest_run": "The learned potentials MACE-MPA-0, PET-MAD, PET-OMat and PET-OMATPES, relaxation in each (70 atoms): 85 s on 4 vCPUs (AMD EPYC)", "time_is_shared_with": ["PET-OMATPES", "PET-OMat", "MACE-MPA-0"]}, {"method": "PET-OMat (a learned potential that was trained on PBE), at its own relaxed structure and not DFT's", "program": "UPET 0.3.1; MACE 0.3.16; ASE 3.30", "calculation": "a look by learned potentials", "values": {"volume": 12.77}, "vCPU_hours": 0.54, "longest_run": "The learned potentials MACE-MPA-0, PET-MAD, PET-OMat and PET-OMATPES, relaxation in each (70 atoms): 85 s on 4 vCPUs (AMD EPYC)", "time_is_shared_with": ["PET-MAD", "PET-OMATPES", "MACE-MPA-0"]}, {"method": "PET-OMATPES (a learned potential that was trained on r²SCAN), at its own relaxed structure and not DFT's", "program": "UPET 0.3.1; MACE 0.3.16; ASE 3.30", "calculation": "a look by learned potentials", "values": {"volume": 12.7}, "vCPU_hours": 0.54, "longest_run": "The learned potentials MACE-MPA-0, PET-MAD, PET-OMat and PET-OMATPES, relaxation in each (70 atoms): 85 s on 4 vCPUs (AMD EPYC)", "time_is_shared_with": ["PET-MAD", "PET-OMat", "MACE-MPA-0"]}], "the local density approximation": [{"method": "LDA", "program": "our DFT code", "values": {"volume": 11.94, "a": 3.47, "c": 5.948}, "vCPU_hours": 0.067, "longest_run": "Our DFT code, LDA relaxation (3 atoms, 19×19×19 k-mesh, 6 steps): 24 s on 4 vCPUs (AMD EPYC)"}], "GGAs": [{"method": "AM05", "program": "VASP 6.6.1", "values": {"volume": 12.38, "a": 3.518, "c": 6.002}}, {"method": "BLYP", "program": "our DFT code", "values": {"volume": 13.47, "a": 3.645, "c": 6.082}, "vCPU_hours": 0.056, "longest_run": "Our DFT code, BLYP relaxation (3 atoms, 5,488 k-points, 6 steps): 17 s on 4 vCPUs (AMD EPYC)"}, {"method": "PBE", "program": "VASP 6.6.1", "values": {"volume": 12.91, "a": 3.578, "c": 6.051}}, {"method": "PBE", "program": "our DFT code", "values": {"volume": 12.84, "a": 3.571, "c": 6.044}, "vCPU_hours": 0.042, "longest_run": "Our DFT code, PBE relaxation (3 atoms, 5,488 k-points, 6 steps): 11 s on 4 vCPUs (AMD EPYC)"}, {"method": "PBEsol", "program": "our DFT code", "values": {"volume": 12.31, "a": 3.511, "c": 5.993}, "vCPU_hours": 0.054, "longest_run": "Our DFT code, PBEsol relaxation (3 atoms, 19×19×19 k-mesh, 6 steps): 13 s on 4 vCPUs (AMD EPYC)"}, {"method": "PBEsol", "program": "VASP 6.6.1", "values": {"volume": 12.38, "a": 3.519, "c": 6.001}}, {"method": "revPBE", "program": "our DFT code", "values": {"volume": 13.12, "a": 3.602, "c": 6.071}, "vCPU_hours": 0.049, "longest_run": "Our DFT code, revPBE relaxation (3 atoms, 5,488 k-points, 6 steps): 11 s on 4 vCPUs (AMD EPYC)"}, {"method": "RPBE", "program": "our DFT code", "values": {"volume": 13.23, "a": 3.613, "c": 6.08}, "vCPU_hours": 0.062, "longest_run": "Our DFT code, RPBE relaxation (3 atoms, 5,488 k-points, 6 steps): 20 s on 4 vCPUs (AMD EPYC)"}], "GGAs with dispersion forces": [{"method": "BEEF-vdW", "program": "VASP 6.6.1", "values": {"volume": 13.06, "a": 3.595, "c": 6.064}}, {"method": "optB86b-vdW", "program": "VASP 6.6.1", "values": {"volume": 12.6, "a": 3.541, "c": 6.029}}, {"method": "optB88-vdW", "program": "VASP 6.6.1", "values": {"volume": 12.8, "a": 3.565, "c": 6.041}}, {"method": "PBE+D3", "program": "our DFT code", "values": {"volume": 12.51, "a": 3.533, "c": 6.012}, "vCPU_hours": 0.053, "longest_run": "Our DFT code, PBE+D3 relaxation (3 atoms, 5,488 k-points, 6 steps): 16 s on 4 vCPUs (AMD EPYC)"}, {"method": "rev-vdW-DF2", "program": "VASP 6.6.1", "values": {"volume": 12.63, "a": 3.546, "c": 6.03}}, {"method": "revPBE+D3", "program": "our DFT code", "values": {"volume": 12.46, "a": 3.527, "c": 6.01}, "vCPU_hours": 0.044, "longest_run": "Our DFT code, revPBE+D3 relaxation (3 atoms, 5,488 k-points, 6 steps): 11 s on 4 vCPUs (AMD EPYC)"}, {"method": "rVV10", "program": "VASP 6.6.1", "values": {"volume": 13.1, "a": 3.598, "c": 6.072}}, {"method": "vdW-DF-cx", "program": "VASP 6.6.1", "values": {"volume": 12.44, "a": 3.523, "c": 6.014}}, {"method": "vdW-DF2", "program": "VASP 6.6.1", "values": {"volume": 13.78, "a": 3.675, "c": 6.123}}, {"method": "vdW-DF3-opt2", "program": "VASP 6.6.1", "values": {"volume": 12.57, "a": 3.539, "c": 6.023}}], "meta-GGAs": [{"method": "LAK", "program": "VASP 6.6.1", "values": {"volume": 13.1, "a": 3.596, "c": 6.081}}, {"method": "MS2", "program": "VASP 6.6.1", "values": {"volume": 12.61, "a": 3.546, "c": 6.016}}, {"method": "OFR2", "program": "VASP 6.6.1", "values": {"volume": 12.48, "a": 3.531, "c": 6.006}}, {"method": "r²SCAN", "program": "our DFT code", "values": {"volume": 12.7, "a": 3.557, "c": 6.021}, "vCPU_hours": 0.086, "longest_run": "Our DFT code, r²SCAN single point with band energies (3 atoms, 1,152 k-points, bands at 463 k-points): 11 s on 4 vCPUs (AMD EPYC)"}, {"method": "r²SCAN", "program": "VASP 6.6.1", "values": {"volume": 12.79, "a": 3.566, "c": 6.033}}, {"method": "r²SCAN", "program": "ABINIT 10.8.3", "values": {"volume": 12.95, "a": 3.586, "c": 6.042}}, {"method": "r²SCAN+D3", "program": "our DFT code", "values": {"volume": 12.54, "a": 3.54, "c": 6.007}, "vCPU_hours": 0.089, "longest_run": "Our DFT code, r²SCAN+D3 relaxation (3 atoms, 972 k-points, 6 steps): 10 s on 4 vCPUs (AMD EPYC)"}, {"method": "r²SCAN+D4", "program": "our DFT code", "values": {"volume": 12.59, "a": 3.545, "c": 6.011}, "vCPU_hours": 0.08, "longest_run": "Our DFT code, r²SCAN+D4 relaxation (3 atoms, 972 k-points, 6 steps): 10 s on 4 vCPUs (AMD EPYC)"}, {"method": "r²SCAN+rVV10", "program": "our DFT code", "values": {"volume": 12.56, "a": 3.541, "c": 6.011}, "vCPU_hours": 0.09, "longest_run": "Our DFT code, r²SCAN+rVV10 relaxation (3 atoms, 972 k-points, 6 steps): 10 s on 4 vCPUs (AMD EPYC)"}, {"method": "SCAN", "program": "VASP 6.6.1", "values": {"volume": 12.6, "a": 3.546, "c": 6.011}}], "hybrid functionals": [{"method": "B3LYP", "program": "our DFT code", "values": {"volume": 13.31, "a": 3.631, "c": 6.055}, "vCPU_hours": 0.64, "longest_run": "Our DFT code, B3LYP relaxation (3 atoms, 600 k-points, 5 steps): 2.1 min on 16 vCPUs (AMD EPYC)"}, {"method": "HSE06", "program": "our DFT code", "values": {"volume": 12.85, "a": 3.576, "c": 6.027}, "vCPU_hours": 0.49, "longest_run": "Our DFT code, HSE06 relaxation (3 atoms, 600 k-points, 5 steps): 91 s on 16 vCPUs (AMD EPYC)"}, {"method": "HSE06", "program": "VASP 6.6.1", "values": {"volume": 12.95, "a": 3.586, "c": 6.041}}, {"method": "HSE06+D3", "program": "our DFT code", "values": {"volume": 12.43, "a": 3.529, "c": 5.99}, "vCPU_hours": 0.42, "longest_run": "Our DFT code, HSE06+D3 relaxation (3 atoms, 600 k-points, 4 steps): 73 s on 16 vCPUs (AMD EPYC)"}, {"method": "HSEsol", "program": "our DFT code", "values": {"volume": 12.5, "a": 3.537, "c": 5.995}, "vCPU_hours": 0.48, "longest_run": "Our DFT code, HSEsol relaxation (3 atoms, 600 k-points, 4 steps): 88 s on 16 vCPUs (AMD EPYC)"}, {"method": "PBE0", "program": "our DFT code", "values": {"volume": 12.84, "a": 3.576, "c": 6.024}, "vCPU_hours": 0.61, "longest_run": "Our DFT code, PBE0 relaxation (3 atoms, 600 k-points, 5 steps): 1.9 min on 16 vCPUs (AMD EPYC)"}, {"method": "r²SCAN0", "program": "our DFT code", "values": {"volume": 12.79, "a": 3.572, "c": 6.013}, "vCPU_hours": 0.53, "longest_run": "Our DFT code, r²SCAN0 relaxation (3 atoms, 600 k-points, 5 steps): 1.7 min on 16 vCPUs (AMD EPYC)"}, {"method": "r²SCANh", "program": "our DFT code", "values": {"volume": 12.74, "a": 3.565, "c": 6.017}, "vCPU_hours": 0.61, "longest_run": "Our DFT code, r²SCANh relaxation (3 atoms, 600 k-points, 4 steps): 2.0 min on 16 vCPUs (AMD EPYC)"}]}, "without_a_value": [{"methods": ["revTPSS in VASP"], "why": "Our set-up doesn't run it."}, {"methods": ["r²SCAN-L in VASP"], "why": "Our set-up doesn't run it."}]}